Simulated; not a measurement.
{"formula": "TaSb3O8", "space_group": "P1", "property": "electric field gradients and quadrupole couplings", "method": {"name": "r²SCAN", "program": "dft", "known_error": "In our tests on 74 crystals, 83 quadrupole couplings of various elements lay typically 10% from the measured ones, and within 25% four times in five, though small ones can be far off."}, "notes": ["The gradients are for atoms at rest. Vzz is the tensor's principal value of largest size. A coupling is the size of eQVzz/h, for the isotope's tabulated quadrupole moment Q (Stone, IAEA, INDC(NDS)-0833, 2021). A site's number counts its element's sites in the structure's order.", "Spin–orbit coupling is left out, which can move the gradients at and beside Ta and Sb. In our tests it moved some heavy elements' by next to nothing, and Bi's in Bi₂Se₃ by over half.", "The remaining notes are on the crystal's structure and ground state.", "The gap in r²SCAN is typically 20 to 30% too narrow, by our tests."], "caution": "Some of these results are doubtful; see the notes after them.", "structure": {"cell": {"a": 4.895, "b": 5.504, "c": 23.723, "alpha": 89.99, "beta": 90, "gamma": 90.07}, "sites": [["Ta", "1a", 0, 0, 0], ["Ta", "1a", -0.0015, 0.2592, 0.75], ["Ta", "1a", 0.0022, 0.2639, 0.2501], ["Ta", "1a", 0.508, 0.7591, 0.7502], ["Sb", "1a", 0.0024, 0.0033, 0.5001], ["Sb", "1a", 0.0441, 0.608, 0.3758], ["Sb", "1a", 0.0504, 0.6097, 0.8756], ["Sb", "1a", 0.4554, 0.1095, 0.8755], ["Sb", "1a", 0.4578, 0.1121, 0.3759], ["Sb", "1a", 0.4975, 0.5001, 0.0014], ["Sb", "1a", 0.5018, 0.5033, 0.5003], ["Sb", "1a", 0.5045, 0.7639, 0.2517], ["Sb", "1a", 0.5463, 0.1541, 0.6253], ["Sb", "1a", 0.5462, 0.1522, 0.1258], ["Sb", "1a", 0.9552, 0.6551, 0.1261], ["Sb", "1a", 0.9588, 0.6551, 0.6251], ["O", "1a", 0.1612, 0.9543, 0.4236], ["O", "1a", 0.164, 0.9526, 0.9242], ["O", "1a", 0.1703, 0.2863, 0.8295], ["O", "1a", 0.1684, 0.2859, 0.3299], ["O", "1a", 0.2055, 0.7149, 0.5292], ["O", "1a", 0.2113, 0.7143, 0.029], ["O", "1a", 0.2185, 0.9922, 0.2271], ["O", "1a", 0.2251, 0.0032, 0.7259], ["O", "1a", 0.2808, 0.5032, 0.7259], ["O", "1a", 0.2851, 0.4937, 0.2255], ["O", "1a", 0.2934, 0.213, 0.0278], ["O", "1a", 0.2984, 0.2148, 0.5292], ["O", "1a", 0.3348, 0.7864, 0.8291], ["O", "1a", 0.3351, 0.7849, 0.3304], ["O", "1a", 0.3422, 0.4539, 0.4239], ["O", "1a", 0.3414, 0.4514, 0.9237], ["O", "1a", 0.6631, 0.8127, 0.1742], ["O", "1a", 0.6636, 0.4827, 0.5795], ["O", "1a", 0.6652, 0.4799, 0.0802], ["O", "1a", 0.6706, 0.8157, 0.6737], ["O", "1a", 0.7099, 0.05, 0.2781], ["O", "1a", 0.7092, 0.7834, 0.4735], ["O", "1a", 0.7105, 0.0591, 0.778], ["O", "1a", 0.7157, 0.7715, 0.9755], ["O", "1a", 0.7848, 0.2726, 0.9772], ["O", "1a", 0.7946, 0.2834, 0.4736], ["O", "1a", 0.7895, 0.5488, 0.2793], ["O", "1a", 0.7954, 0.5588, 0.7779], ["O", "1a", 0.8358, 0.9791, 0.0801], ["O", "1a", 0.8348, 0.3153, 0.6738], ["O", "1a", 0.8408, 0.9826, 0.5794], ["O", "1a", 0.837, 0.3114, 0.1743]], "relaxed_in": "r²SCAN", "starting_structure": "a calculated one from the Materials Project"}, "values": {"sites": {"Ta1": {"Vzz_1e21_V_per_m2": 24.2, "asymmetry": 0.21, "isotope": "181Ta", "quadrupole_coupling_size_MHz": 1852, "highest_NQR_line_MHz": 395}, "Ta2": {"Vzz_1e21_V_per_m2": 28.7, "asymmetry": 0.21, "isotope": "181Ta", "quadrupole_coupling_size_MHz": 2197, "highest_NQR_line_MHz": 469}, "Ta3": {"Vzz_1e21_V_per_m2": 23.5, "asymmetry": 0.21, "isotope": "181Ta", "quadrupole_coupling_size_MHz": 1799, "highest_NQR_line_MHz": 384}, "Ta4": {"Vzz_1e21_V_per_m2": 27.5, "asymmetry": 0.21, "isotope": "181Ta", "quadrupole_coupling_size_MHz": 2108, "highest_NQR_line_MHz": 450}, "Sb1": {"Vzz_1e21_V_per_m2": 8.2, "asymmetry": 0.31, "Vzz_axis": "towards a neighbouring O", "isotope": "121Sb", "quadrupole_coupling_size_MHz": 108, "highest_NQR_line_MHz": 31.7}, "Sb2": {"Vzz_1e21_V_per_m2": -32.3, "asymmetry": 0.2, "Vzz_axis": "at 44° to its shortest bond (to O)", "isotope": "121Sb", "quadrupole_coupling_size_MHz": 424, "highest_NQR_line_MHz": 126}, "Sb3": {"Vzz_1e21_V_per_m2": -33.7, "asymmetry": 0.31, "Vzz_axis": "at 46° to its shortest bond (to O)", "isotope": "121Sb", "quadrupole_coupling_size_MHz": 442, "highest_NQR_line_MHz": 130}, "Sb4": {"Vzz_1e21_V_per_m2": -33.5, "asymmetry": 0.26, "Vzz_axis": "at 44° to its shortest bond (to O)", "isotope": "121Sb", "quadrupole_coupling_size_MHz": 440, "highest_NQR_line_MHz": 130}, "Sb5": {"Vzz_1e21_V_per_m2": -32.8, "asymmetry": 0.23, "Vzz_axis": "at 44° to its shortest bond (to O)", "isotope": "121Sb", "quadrupole_coupling_size_MHz": 430, "highest_NQR_line_MHz": 128}, "Sb6": {"Vzz_1e21_V_per_m2": 12.6, "asymmetry": 0.16, "Vzz_axis": "towards a neighbouring O", "isotope": "121Sb", "quadrupole_coupling_size_MHz": 165, "highest_NQR_line_MHz": 49.2}, "Sb7": {"Vzz_1e21_V_per_m2": 7.98, "asymmetry": 0.37, "Vzz_axis": "towards a neighbouring O", "isotope": "121Sb", "quadrupole_coupling_size_MHz": 105, "highest_NQR_line_MHz": 30.6}, "Sb8": {"Vzz_1e21_V_per_m2": 12.5, "asymmetry": 0.16, "Vzz_axis": "towards a neighbouring O", "isotope": "121Sb", "quadrupole_coupling_size_MHz": 165, "highest_NQR_line_MHz": 49.1}, "Sb9": {"Vzz_1e21_V_per_m2": -32.5, "asymmetry": 0.24, "Vzz_axis": "at 46° to its shortest bond (to O)", "isotope": "121Sb", "quadrupole_coupling_size_MHz": 426, "highest_NQR_line_MHz": 126}, "Sb10": {"Vzz_1e21_V_per_m2": -33.3, "asymmetry": 0.24, "Vzz_axis": "at 44° to its shortest bond (to O)", "isotope": "121Sb", "quadrupole_coupling_size_MHz": 438, "highest_NQR_line_MHz": 130}, "Sb11": {"Vzz_1e21_V_per_m2": -33.0, "asymmetry": 0.27, "Vzz_axis": "at 46° to its shortest bond (to O)", "isotope": "121Sb", "quadrupole_coupling_size_MHz": 433, "highest_NQR_line_MHz": 128}, "Sb12": {"Vzz_1e21_V_per_m2": -32.5, "asymmetry": 0.24, "Vzz_axis": "at 46° to its shortest bond (to O)", "isotope": "121Sb", "quadrupole_coupling_size_MHz": 427, "highest_NQR_line_MHz": 127}, "O1": {"Vzz_1e21_V_per_m2": -9.86, "asymmetry": 0.81, "isotope": "17O", "quadrupole_coupling_size_MHz": 6.11, "highest_NQR_line_MHz": 1.67}, "O2": {"Vzz_1e21_V_per_m2": -5.99, "asymmetry": 0.96, "isotope": "17O", "quadrupole_coupling_size_MHz": 3.71, "highest_NQR_line_MHz": 0.986}, "O3": {"Vzz_1e21_V_per_m2": -7.43, "asymmetry": 0.8, "isotope": "17O", "quadrupole_coupling_size_MHz": 4.6, "highest_NQR_line_MHz": 1.26}, "O4": {"Vzz_1e21_V_per_m2": -7.44, "asymmetry": 0.77, "isotope": "17O", "quadrupole_coupling_size_MHz": 4.6, "highest_NQR_line_MHz": 1.26}, "O5": {"Vzz_1e21_V_per_m2": 11.8, "asymmetry": 0.75, "isotope": "17O", "quadrupole_coupling_size_MHz": 7.3, "highest_NQR_line_MHz": 2.01}, "O6": {"Vzz_1e21_V_per_m2": 9.66, "asymmetry": 0.32, "isotope": "17O", "quadrupole_coupling_size_MHz": 5.98, "highest_NQR_line_MHz": 1.76}, "O7": {"Vzz_1e21_V_per_m2": 7.52, "asymmetry": 0.33, "isotope": "17O", "quadrupole_coupling_size_MHz": 4.65, "highest_NQR_line_MHz": 1.37}, "O8": {"Vzz_1e21_V_per_m2": -1.61, "asymmetry": 0.82, "isotope": "17O", "quadrupole_coupling_size_MHz": 0.996, "highest_NQR_line_MHz": 0.271}, "O9": {"Vzz_1e21_V_per_m2": -1.61, "asymmetry": 0.83, "isotope": "17O", "quadrupole_coupling_size_MHz": 0.994, "highest_NQR_line_MHz": 0.271}, "O10": {"Vzz_1e21_V_per_m2": 9.32, "asymmetry": 0.22, "isotope": "17O", "quadrupole_coupling_size_MHz": 5.77, "highest_NQR_line_MHz": 1.71}, "O11": {"Vzz_1e21_V_per_m2": 8.02, "asymmetry": 0.45, "isotope": "17O", "quadrupole_coupling_size_MHz": 4.96, "highest_NQR_line_MHz": 1.44}, "O12": {"Vzz_1e21_V_per_m2": 11.8, "asymmetry": 0.75, "isotope": "17O", "quadrupole_coupling_size_MHz": 7.31, "highest_NQR_line_MHz": 2.02}, "O13": {"Vzz_1e21_V_per_m2": -7.26, "asymmetry": 0.8, "isotope": "17O", "quadrupole_coupling_size_MHz": 4.5, "highest_NQR_line_MHz": 1.23}, "O14": {"Vzz_1e21_V_per_m2": -9.98, "asymmetry": 0.52, "isotope": "17O", "quadrupole_coupling_size_MHz": 6.18, "highest_NQR_line_MHz": 1.77}, "O15": {"Vzz_1e21_V_per_m2": -9.76, "asymmetry": 0.82, "isotope": "17O", "quadrupole_coupling_size_MHz": 6.04, "highest_NQR_line_MHz": 1.65}, "O16": {"Vzz_1e21_V_per_m2": -9.59, "asymmetry": 0.71, "isotope": "17O", "quadrupole_coupling_size_MHz": 5.93, "highest_NQR_line_MHz": 1.65}, "O17": {"Vzz_1e21_V_per_m2": -9.56, "asymmetry": 0.72, "isotope": "17O", "quadrupole_coupling_size_MHz": 5.92, "highest_NQR_line_MHz": 1.64}, "O18": {"Vzz_1e21_V_per_m2": -10.1, "asymmetry": 0.56, "isotope": "17O", "quadrupole_coupling_size_MHz": 6.25, "highest_NQR_line_MHz": 1.78}, "O19": {"Vzz_1e21_V_per_m2": -9.87, "asymmetry": 0.53, "isotope": "17O", "quadrupole_coupling_size_MHz": 6.11, "highest_NQR_line_MHz": 1.75}, "O20": {"Vzz_1e21_V_per_m2": -6.33, "asymmetry": 0.89, "isotope": "17O", "quadrupole_coupling_size_MHz": 3.92, "highest_NQR_line_MHz": 1.06}, "O21": {"Vzz_1e21_V_per_m2": 8.02, "asymmetry": 0.44, "isotope": "17O", "quadrupole_coupling_size_MHz": 4.97, "highest_NQR_line_MHz": 1.44}, "O22": {"Vzz_1e21_V_per_m2": 13.0, "asymmetry": 0.52, "isotope": "17O", "quadrupole_coupling_size_MHz": 8.03, "highest_NQR_line_MHz": 2.3}, "O23": {"Vzz_1e21_V_per_m2": -2.05, "asymmetry": 0.35, "isotope": "17O", "quadrupole_coupling_size_MHz": 1.27, "highest_NQR_line_MHz": 0.371}, "O24": {"Vzz_1e21_V_per_m2": 9.29, "asymmetry": 0.23, "isotope": "17O", "quadrupole_coupling_size_MHz": 5.75, "highest_NQR_line_MHz": 1.71}, "O25": {"Vzz_1e21_V_per_m2": 7.51, "asymmetry": 0.34, "isotope": "17O", "quadrupole_coupling_size_MHz": 4.65, "highest_NQR_line_MHz": 1.37}, "O26": {"Vzz_1e21_V_per_m2": 13.0, "asymmetry": 0.52, "isotope": "17O", "quadrupole_coupling_size_MHz": 8.04, "highest_NQR_line_MHz": 2.3}, "O27": {"Vzz_1e21_V_per_m2": 9.64, "asymmetry": 0.33, "isotope": "17O", "quadrupole_coupling_size_MHz": 5.97, "highest_NQR_line_MHz": 1.75}, "O28": {"Vzz_1e21_V_per_m2": -2.05, "asymmetry": 0.33, "isotope": "17O", "quadrupole_coupling_size_MHz": 1.27, "highest_NQR_line_MHz": 0.373}, "O29": {"Vzz_1e21_V_per_m2": -7.44, "asymmetry": 0.81, "isotope": "17O", "quadrupole_coupling_size_MHz": 4.61, "highest_NQR_line_MHz": 1.26}, "O30": {"Vzz_1e21_V_per_m2": -6.3, "asymmetry": 0.9, "isotope": "17O", "quadrupole_coupling_size_MHz": 3.9, "highest_NQR_line_MHz": 1.05}, "O31": {"Vzz_1e21_V_per_m2": -10.1, "asymmetry": 0.55, "isotope": "17O", "quadrupole_coupling_size_MHz": 6.25, "highest_NQR_line_MHz": 1.78}, "O32": {"Vzz_1e21_V_per_m2": -6.06, "asymmetry": 0.96, "isotope": "17O", "quadrupole_coupling_size_MHz": 3.75, "highest_NQR_line_MHz": 1.0}}}, "ground_state": {"method": "r²SCAN", "program": "dft", "energy_above_hull_meV_per_atom": 1, "magnetic_order": "none"}, "notes_on_the_results": {"notes": ["By Löwdin's projections, Sb10's p orbital along the axis of Vzz holds 0.78 electrons, and the two across it 0.50 each on average; Sb3's p orbital along the axis of Vzz holds 0.78 electrons, and the two across it 0.50 each on average; Sb4's p orbital along the axis of Vzz holds 0.78 electrons, and the two across it 0.50 each on average. These counts move charge from anions to cations, so they compare only between sites with like neighbours, and to about 0.03 electron. In our tests such counts followed large changes of a gradient, but not always those of about 10%.", "Where the asymmetry is near 1, Vzz's sign and axis say little."]}, "run_times": {"this_property": ["r²SCAN single point with electric field gradients (48 atoms, 60 k-points): 86 s on 16 vCPUs (Intel Xeon).", "r²SCAN single point (48 atoms, 60 k-points): 50 s on 16 vCPUs (AMD EPYC).", "Together these used 36 vCPU-minutes."]}}